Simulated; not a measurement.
{"formula": "AgSeF5", "space_group": "Cc", "property": "infrared spectrum", "method": {"name": "r²SCAN, from the harmonic vibrations at Γ and the Born charges", "program": "dft", "known_error": "In our tests of r²SCAN on 200 measured infrared and Raman lines of 41 crystals, half of the frequencies were within 1.6% and nine in ten within 7%, soft ones worst, but no intensity was compared with a measurement."}, "notes": ["By symmetry, the optical modes are 19A′ + 20A″, seen in both Raman and infrared spectra.", "Only a few kinds of bond are examined in naming a mode's motion, so it may also stretch others.", "The lines are at their harmonic, transverse frequencies. Stability away from Γ wasn't calculated. Intensities are areas, averaged over directions and for a mole of the formula as it's written. A relative one has the largest as 100. Brackets give the direction of the field that is absorbed. Only the main shares of the kinetic energy are given.", "The remaining notes are on the crystal's structure and ground state.", "r²SCAN puts Cu's and Ag's filled d levels too high, so such a compound's gap is typically 1 to 2 eV too narrow, and can close."], "caution": "Some of these results are doubtful; see the notes after them.", "values": {"infrared_active_lines": 39, "strongest_line_cm-1": 390, "its_intensity_km_per_mol": 548, "total_intensity_km_per_mol": 2054, "highest_polar_longitudinal_frequency_cm-1": 686, "lines": [{"frequency_cm-1": 14, "symmetry": "A″ (∥ b)", "relative_intensity": 3, "raman_active": true, "kinetic_energy": "F 44%, Ag 38%, Se 17%"}, {"frequency_cm-1": 38, "symmetry": "A′ (⊥ b)", "relative_intensity": 0, "raman_active": true, "kinetic_energy": "Ag 68%, F 19%"}, {"frequency_cm-1": 46, "symmetry": "A′ (⊥ b)", "relative_intensity": 0, "raman_active": true, "kinetic_energy": "F 59%, Ag 26%, Se 16%"}, {"frequency_cm-1": 51, "symmetry": "A″ (∥ b)", "relative_intensity": 0, "raman_active": true, "kinetic_energy": "Ag 56%, F 44%"}, {"frequency_cm-1": 67, "symmetry": "A″ (∥ b)", "relative_intensity": 3, "raman_active": true, "kinetic_energy": "F 45%, Ag 36%, Se 20%"}, {"frequency_cm-1": 73, "symmetry": "A′ (⊥ b)", "relative_intensity": 3, "raman_active": true, "kinetic_energy": "Ag 42%, F 39%, Se 19%"}, {"frequency_cm-1": 77, "symmetry": "A′ (⊥ b)", "relative_intensity": 0, "raman_active": true, "kinetic_energy": "F 78%", "motion": "turns SeF₅ groups"}, {"frequency_cm-1": 78, "symmetry": "A″ (∥ b)", "relative_intensity": 1, "raman_active": true, "kinetic_energy": "F 53%, Se 39%", "motion": "shifts SeF₅ groups"}, {"frequency_cm-1": 96, "symmetry": "A″ (∥ b)", "relative_intensity": 0, "raman_active": true, "kinetic_energy": "F 48%, Ag 46%"}, {"frequency_cm-1": 100, "symmetry": "A″ (∥ b)", "relative_intensity": 2, "raman_active": true, "kinetic_energy": "F 61%, Ag 31%"}, {"frequency_cm-1": 103, "symmetry": "A′ (⊥ b)", "relative_intensity": 8, "raman_active": true, "kinetic_energy": "Ag 50%, F 39%"}, {"frequency_cm-1": 115, "symmetry": "A′ (⊥ b)", "relative_intensity": 0, "raman_active": true, "kinetic_energy": "F 91%", "motion": "turns SeF₅ groups"}, {"frequency_cm-1": 134, "symmetry": "A′ (⊥ b)", "relative_intensity": 2, "raman_active": true, "kinetic_energy": "F 76%", "motion": "turns SeF₅ groups"}, {"frequency_cm-1": 141, "symmetry": "A″ (∥ b)", "relative_intensity": 0, "raman_active": true, "kinetic_energy": "F 71%, Se 24%"}, {"frequency_cm-1": 148, "symmetry": "A″ (∥ b)", "relative_intensity": 0, "raman_active": true, "kinetic_energy": "F 62%, Ag 37%"}, {"frequency_cm-1": 170, "symmetry": "A″ (∥ b)", "relative_intensity": 2, "raman_active": true, "kinetic_energy": "F 94%", "motion": "bends SeF₅ groups"}, {"frequency_cm-1": 170, "symmetry": "A′ (⊥ b)", "relative_intensity": 0, "raman_active": true, "kinetic_energy": "F 96%", "motion": "bends SeF₅ groups"}, {"frequency_cm-1": 216, "symmetry": "A″ (∥ b)", "relative_intensity": 0, "raman_active": true, "kinetic_energy": "F 96%", "motion": "bends SeF₅ groups"}, {"frequency_cm-1": 229, "symmetry": "A′ (⊥ b)", "relative_intensity": 0, "raman_active": true, "kinetic_energy": "F 94%", "motion": "bends SeF₅ groups"}, {"frequency_cm-1": 232, "symmetry": "A″ (∥ b)", "relative_intensity": 0, "raman_active": true, "kinetic_energy": "F 97%", "motion": "bends SeF₅ groups"}, {"frequency_cm-1": 241, "symmetry": "A′ (⊥ b)", "relative_intensity": 0, "raman_active": true, "kinetic_energy": "F 94%", "motion": "bends SeF₅ groups"}, {"frequency_cm-1": 269, "symmetry": "A′ (⊥ b)", "relative_intensity": 0, "raman_active": true, "kinetic_energy": "F 99%", "motion": "bends SeF₅ groups"}, {"frequency_cm-1": 273, "symmetry": "A″ (∥ b)", "relative_intensity": 0, "raman_active": true, "kinetic_energy": "F 98%", "motion": "bends SeF₅ groups"}, {"frequency_cm-1": 308, "symmetry": "A′ (⊥ b)", "relative_intensity": 19, "raman_active": true, "kinetic_energy": "F 66%, Se 34%", "motion": "bends SeF₅ groups"}, {"frequency_cm-1": 313, "symmetry": "A″ (∥ b)", "relative_intensity": 0, "raman_active": true, "kinetic_energy": "F 68%, Se 32%", "motion": "bends SeF₅ groups"}, {"frequency_cm-1": 369, "symmetry": "A″ (∥ b)", "relative_intensity": 10, "raman_active": true, "kinetic_energy": "F 88%", "motion": "bends SeF₅ groups"}, {"frequency_cm-1": 370, "symmetry": "A′ (⊥ b)", "relative_intensity": 3, "raman_active": true, "kinetic_energy": "F 87%", "motion": "bends SeF₅ groups"}, {"frequency_cm-1": 384, "symmetry": "A′ (⊥ b)", "relative_intensity": 55, "raman_active": true, "kinetic_energy": "F 69%, Se 31%", "motion": "stretches Se–F antisymmetrically"}, {"frequency_cm-1": 389, "symmetry": "A′ (⊥ b)", "relative_intensity": 21, "raman_active": true, "kinetic_energy": "F 70%, Se 30%", "motion": "bends SeF₅ groups"}, {"frequency_cm-1": 390, "symmetry": "A″ (∥ b)", "relative_intensity": 100, "raman_active": true, "kinetic_energy": "F 68%, Se 32%", "motion": "stretches Se–F antisymmetrically"}, {"frequency_cm-1": 397, "symmetry": "A″ (∥ b)", "relative_intensity": 16, "raman_active": true, "kinetic_energy": "F 90%", "motion": "bends SeF₅ groups"}, {"frequency_cm-1": 423, "symmetry": "A′ (⊥ b)", "relative_intensity": 73, "raman_active": true, "kinetic_energy": "F 87%", "motion": "stretches Se–F antisymmetrically"}, {"frequency_cm-1": 439, "symmetry": "A′ (⊥ b)", "relative_intensity": 4, "raman_active": true, "kinetic_energy": "F 89%", "motion": "stretches Se–F antisymmetrically"}, {"frequency_cm-1": 444, "symmetry": "A″ (∥ b)", "relative_intensity": 8, "raman_active": true, "kinetic_energy": "F 96%", "motion": "stretches Se–F antisymmetrically"}, {"frequency_cm-1": 481, "symmetry": "A″ (∥ b)", "relative_intensity": 8, "raman_active": true, "kinetic_energy": "F 70%, Se 29%", "motion": "stretches Se–F antisymmetrically"}, {"frequency_cm-1": 498, "symmetry": "A″ (∥ b)", "relative_intensity": 5, "raman_active": true, "kinetic_energy": "F 95%", "motion": "stretches Se–F"}, {"frequency_cm-1": 507, "symmetry": "A′ (⊥ b)", "relative_intensity": 0, "raman_active": true, "kinetic_energy": "F 99%", "motion": "stretches Se–F"}, {"frequency_cm-1": 663, "symmetry": "A′ (⊥ b)", "relative_intensity": 25, "raman_active": true, "kinetic_energy": "F 82%, Se 18%", "motion": "stretches Se–F"}, {"frequency_cm-1": 684, "symmetry": "A″ (∥ b)", "relative_intensity": 0, "raman_active": true, "kinetic_energy": "F 80%, Se 20%", "motion": "stretches Se–F"}]}, "structure": {"cell": {"a": 7.794, "b": 6.174, "c": 8.667, "beta": 104.75}, "sites": [["Ag", "4a", 0, 0.0406, 0], ["Se", "4a", 0.0019, 0.4643, 0.7516], ["F", "4a", 0.1029, 0.4163, 0.5998], ["F", "4a", 0.0905, 0.2582, 0.2556], ["F", "4a", 0.2174, 0.3666, 0.8802], ["F", "4a", 0.3134, -0.05, 0.082], ["F", "4a", 0.4385, 0.3338, 0.222]], "relaxed_in": "r²SCAN", "starting_structure": "a calculated one from the Alexandria database"}, "ground_state": {"method": "r²SCAN", "program": "dft", "energy_above_hull_meV_per_atom": 9, "magnetic_order": "none"}, "notes_on_the_results": {"notes": ["The Born charges, as means over directions and each element's atoms, are 1.42 for Ag, 4.03 for Se and −1.09 for F. A line's dipole needn't follow from the mean Born charges, since their principal values run from 2.47 to 4.92 for Se and from −2.31 to −0.48 for F.", "The polar mode at 14 cm⁻¹ is so soft that a small error in the forces would move it far.", "The lowest vibration at Γ, at 14 cm⁻¹, is too near zero to tell whether the crystal would distort.", "The remaining notes are on the crystal's structure and ground state.", "The crystal's relaxation moved far from the starting structure.", "The crystal lies 9 meV per atom above another structure of this formula, one built by analogy with a form of TlTeF₅, in space group Pnma."]}, "run_times": {"this_property": ["r²SCAN DFPT Γ-point phonons, permittivity and Born charges with their ground state (14 atoms, 48 k-points, further k-points of its own for the field's response): 38 s on 16 vCPUs (AMD EPYC)."]}}